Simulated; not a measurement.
{"step": "NiHCl* → NiCl* + H*", "face": "NiAl(100)", "about": "Part of a network of reactions for the thermal atomic layer deposition of NiAl on itself. The slab was cut from the crystal at rev-vdW-DF2's lattice (a = 2.881 Å), and is 8.6 Å thick, with its lowest 57% of atoms held and Al outermost. In rev-vdW-DF2 its surface energy is 26% above that of the lowest face that was tried, (110), at chemical potentials midway between those of the film's equilibria with its two neighbouring solids. In rev-vdW-DF2's tests of this slab with Cl, CO and an adatom, a finer k-mesh than the energies' moved an energy of adsorption by up to 0.02 eV (1.4%), a wider cell (where the site was the same) by 0.007 eV (0.4%), and more held layers by 0.03 eV (1.9%), where the percentages are of those energies' mean size.", "method": "Plane-wave PAW DFT in our DFT code. rev-vdW-DF2 made the structures and vibrations, from starts that learned potentials proposed, and r²SCAN+rVV10, optB88-vdW and RPBE are single points on those structures. optB88-vdW is close kin to rev-vdW-DF2, so their agreement shows little, and RPBE has no dispersion, so it binds large fragments too weakly. A star marks what is adsorbed. Each fragment is alone in its cell on a clean face, where a film that grows is crowded and rough. Energies are electronic, with no zero-point energy unless they say so. The slab is Al48Ni36, with its lowest 48 atoms held, in a cell of 1.00 nm² by 25 Å, with a dipole correction. Its k-mesh is 2×2 shifted for structures and 3×3 shifted for energies, which are extrapolated from a Gaussian smearing of 0.2 eV. Each energy had a search for lower electronic states. rev-vdW-DF2's also tested for a magnet, and the other methods have spin only where it found one. Wavenumbers are with the slab held still, so by the reduced mass the stretch of a bond to one of its atoms is too low, by up to about half where that atom is much the lighter. Reactants and products are each at their lowest found, and apart, from runs that aren't among those timed here. Atoms count as bonded within 1.22 times the sum of their covalent radii plus 0.1 Å, and hollows of different stacking aren't told apart.", "search": "The learned potential PET-MAD began 18 scans and 40 guesses with the bonds half made, and refined the lowest, which it also tried at 24 other places. Another learned potential climbed from 32 copies of the lowest tops. DFT tried 1 of the lowest paths, and a lower one may exist. Moves between sites and conformers are taken to be faster than the step. One calculator jumped between all these structures, which is the likely cause of any warning on its trajectory's energy.", "known_errors": ["Against 15 barriers of small molecules on Ru, Rh, Ir and NiAl, derived from measurements (three are those of functionals that match molecular beams, one of them RPBE), the mean absolute error was 0.41 eV (46% of the mean size) in rev-vdW-DF2, 0.50 (55%) in r²SCAN+rVV10, 0.35 (39%) in optB88-vdW and 0.16 (18%) in RPBE. On average rev-vdW-DF2 put the 7 from the gas 0.56 eV (77%) too low, the 5 splittings on the surface 0.29 eV (31%) too low and the 3 recombinations 0.28 eV (22%) too high. In rev-vdW-DF2, 29 differences between them of over 0.2 eV (0.87 on average) were 58% off, and 86% had the right sign. So rev-vdW-DF2 missed our pass mark (0.2 eV and 25%, with differences under 50% off and 85% right in sign). RPBE met it. Trends between faces are barely tested. No measured case had a halogen, a precursor or a large ligand, or was on Mo or a silicide.", "In all 26 whole reactions that were checked against tabulated enthalpies (of metal halides, carbonyls and RuO₄), all four methods put the way from the gaseous precursor to the film too far uphill, by a mean 1.6 to 1.9 eV a molecule (47% to 57% of the mean size). Their spread doesn't show this error, and how it's shared among the steps is unknown.", "A random 162 steps were searched again on PET-MAD alone, about three times as hard and from another seed. In rev-vdW-DF2 its top was over 0.1 eV lower (about 14% of a typical barrier) in 24, and that much higher in 11. Only 10 of the lower ones were converged saddles that lead to the products, and those were at most 0.5 eV lower.", "As a test of the program alone, VASP made r²SCAN+rVV10 single points on the same structures for 1099 steps of smaller fragments without spin. Its barriers differed from our DFT code's by a mean 0.004 eV (0.6% of their mean size), and by at most 0.03."], "outcome": "The top is a saddle that was converged on DFT's forces, with a negative curvature along its mode. DFT relaxations from its two sides gave the structures before and after it. Those could stop at 0.05 eV/Å, so either may be a shelf and no true minimum.", "top_above_the_reactants_eV": {"rev-vdW-DF2": 0.63, "r²SCAN+rVV10": 0.75, "optB88-vdW": 0.61, "RPBE": 0.6, "range": "0.15 eV, 23% of their mean size (0.14 eV without RPBE)"}, "reaction_energy_eV": {"rev-vdW-DF2": 0.18, "r²SCAN+rVV10": 0.29, "optB88-vdW": 0.14, "RPBE": 0.15, "range": "0.15 eV, 79% of their mean size (0.15 eV without RPBE)", "signs": "agree"}, "rates": {"about": "By transition-state theory, at kT/h over the highest in free energy of the top and the two sides, with no tunnelling, diffusion or count of equivalent paths. Where two fragments meet, a constant is per site, and is to be multiplied by both coverages. The adsorbate's atoms vibrate harmonically on a rigid slab, with imaginary modes and those under 50 cm⁻¹ raised to that, which understates the entropy of what is loosely bound.", "°C": [200, 300, 400], "forward": {"rev-vdW-DF2_zero_point_change_to_the_top_eV": -0.07, "rev-vdW-DF2_prefactor_over_the_top_at_300_°C_per_s": "1.5e+13", "log10_rate_constant_per_s": {"rev-vdW-DF2": [7.1, 8.2, 9.0], "r²SCAN+rVV10": [5.8, 7.2, 8.1], "optB88-vdW": [7.3, 8.4, 9.2], "RPBE": [7.4, 8.5, 9.2], "range": [1.6, 1.3, 1.1], "range_without_RPBE": [1.5, 1.2, 1.1]}}, "backward": {"rev-vdW-DF2_zero_point_change_to_the_top_eV": -0.04, "rev-vdW-DF2_prefactor_over_the_top_at_300_°C_per_s": "7.4e+12", "log10_rate_constant_per_s": {"rev-vdW-DF2": [8.5, 9.3, 9.9], "r²SCAN+rVV10": [8.4, 9.2, 9.8], "optB88-vdW": [8.2, 9.1, 9.7], "RPBE": [8.4, 9.2, 9.8], "range": [0.3, 0.2, 0.2], "range_without_RPBE": [0.3, 0.2, 0.2]}}}, "in_rev-vdW-DF2": {"apart": {"NiHCl*": "Ni to 4 Al and 1 Ni; Cl to 1 Al; H to 1 Al", "NiCl*": "Ni to 4 Al and 1 Ni; Cl to 1 Al", "H*": "H to 1 Al"}, "along_the_path": {"before": {"eV_against_the_top_on_the_structures_mesh": -0.61, "parting_Ni1–H3_Å": 1.65, "bonded": "Ni to 4 Al and 1 Ni; Cl to 1 Al; H to 1 Al"}, "top": {"eV_against_the_top_on_the_structures_mesh": 0.0, "parting_Ni1–H3_Å": 2.86, "bonded": "Ni to 4 Al and 1 Ni; Cl to 1 Al; H to 1 Al"}, "after": {"eV_against_the_top_on_the_structures_mesh": -0.13, "parting_Ni1–H3_Å": 3.4, "bonded": "Ni to 4 Al and 1 Ni; Cl to 1 Al; H to 2 Al"}}, "at_the_top": {"bonds_to_the_slab_Å": {"Ni1–Al(s)": [2.36, 2.36, 2.43, 2.45], "Ni1–Ni(s)": [2.7], "Cl2–Al(s)": [2.32], "H3–Al(s)": [1.68]}, "own_bonds_Å": {"Ni1–Cl2": 2.25}, "bader_charge_e": -2.63, "bader_charges_e": {"Ni1": -1.19, "Cl2": -0.73, "H3": -0.71}, "work_function_eV": {"clean": 4.22, "with_it": 4.56}, "d_band_centre_of_the_bonded_atoms_when_clean_eV": -1.98, "largest_move_of_a_slab_atom_Å": 0.12, "wavenumbers_cm-1": "486i 69 122 149 158 185 294 515 1476", "structure_Å": "Ni1 0.00 0.00 1.30; Cl2 -1.93 -0.37 2.41; H3 1.20 -2.59 1.47; Ni(s) -0.06 -0.09 -1.40; Al(s) -2.06 -0.46 0.10; Al(s) 0.43 -2.08 0.07; Al(s) -0.37 1.95 0.03; Al(s) 1.96 0.36 0.04"}}, "run_times": ["a search for a fragment's poses with the learned potential PET-MAD (87 atoms): 191 s on 16 vCPUs (Intel Xeon).", "a search for a step's saddles with the learned potential PET-MAD (87 atoms): 1,686 s on 16 vCPUs (Intel Xeon).", "rev-vdW-DF2 search for a saddle and its ends in our DFT code, with the learned potential PET-MAD choosing the steps (87 atoms): 598 s on 16 vCPUs (Intel Xeon).", "rev-vdW-DF2 relaxation of a slab in our DFT code (84 atoms): 53 s on 16 vCPUs (Intel Xeon).", "rev-vdW-DF2 single point on a slab in our DFT code, with a search for lower electronic states, 3 runs (84 to 87 atoms): 25 to 516 s each on 16 vCPUs (AMD EPYC, Intel Xeon).", "r²SCAN+rVV10 single point on a slab in our DFT code, with a search for lower electronic states, 2 runs (84 to 87 atoms): 138 to 214 s each on 16 vCPUs (Intel Xeon).", "optB88-vdW single point on a slab in our DFT code, with a search for lower electronic states, 2 runs (84 to 87 atoms): 37 to 151 s each on 16 vCPUs (AMD EPYC, Intel Xeon).", "RPBE single point on a slab in our DFT code, with a search for lower electronic states, 2 runs (84 to 87 atoms): 34 to 58 s each on 16 vCPUs (AMD EPYC, Intel Xeon).", "searches for saddles and their ends with a learned potential, and not DFT (87 atoms): 14 s on one shared H100.", "rev-vdW-DF2 force constants of an adsorbate by finite differences in our DFT code (87 atoms): 588 s on 16 vCPUs (Intel Xeon)."]}